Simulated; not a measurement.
{"formula": "La3AgGeS7", "space_group": "P6_3", "property": "Seebeck coefficient against doping and temperature", "of": {"carriers": "electrons"}, "method": {"name": "Boltzmann equation at a constant relaxation time, on HSE06's bands with spin–orbit coupling, as our own script fitted them to its levels and r²SCAN's", "program": "The DFT code and BoltzTraP2 26.3.1", "known_error": "In our only tests with gaps over 1 eV in r²SCAN, on three oxides and TiCoSb, whose gaps reach 2.2 eV, it fell short of all 14 measured coefficients, typically by a third. Our checks add no k-points between the lines that a note describes, so a value can occasionally be off by several times what they show, above all where many bands cross near an edge, as in a supercell."}, "notes": ["Each mass is that of one parabolic band with as many electrons and the same conductivity or Seebeck coefficient.", "The values without an axis are for grains of all orientations side by side.", "While one sign of carrier conducts, the coefficient depends on how the relaxation time changes with energy, and not on its length. The second set of values has scattering in proportion to the density of states, which in doped crystals missed measurements by more, nearly always falling short, and sometimes had the wrong sign.", "The highest power factor is sought among the dopings of 10¹⁷ to 10²¹ per cm³ that give the coefficient the carriers' own sign, and leave the Fermi level within 0.5 eV of the gap.", "Doping only moves the Fermi level in the static crystal's bands, which is crude at 10²¹ per cm³. Phonon drag and polarons are left out, and whether the crystal can be so doped or so heated isn't calculated.", "The remaining notes are on the crystal's structure and ground state.", "r²SCAN puts Cu's and Ag's filled d levels too high, so such a compound's gap is typically 0.6 to 1.1 eV too narrow, and can close."], "values": {"net_doping_per_cm3": [1e+18, 1e+19, 1e+20, 1e+21], "seebeck_coefficient_microvolt_per_K": {"300 K": [-545, -348, -158, -30], "600 K": [-614, -416, -219, -61], "900 K": [-655, -457, -260, -88]}, "seebeck_coefficient_with_scattering_by_density_of_states_microvolt_per_K": {"300 K": [-508, -313, -140, 3], "600 K": [-596, -398, -206, -12], "900 K": [-631, -433, -236, -33]}, "seebeck_coefficient_by_axis_microvolt_per_K": {"a": {"300 K": [-534, -336, -148, -15], "600 K": [-599, -401, -204, -42], "900 K": [-637, -439, -242, null]}, "c": {"300 K": [-555, -357, -166, -37], "600 K": [-624, -425, -229, -69], "900 K": [-665, -467, -270, -95]}}, "conductivity_over_relaxation_time_1e18_per_ohm_m_s": {"300 K": [0.029, 0.29, 2.8, 21], "600 K": [0.026, 0.26, 2.5, 20], "900 K": [0.024, 0.24, 2.3, 18]}, "conductivity_over_relaxation_time_by_axis_1e18_per_ohm_m_s": {"a": {"300 K": [0.02, 0.19, 1.8, 9.3], "600 K": [0.016, 0.16, 1.5, 9.1], "900 K": [0.013, 0.13, 1.3, 8.3]}, "c": {"300 K": [0.049, 0.49, 4.8, 45], "600 K": [0.047, 0.47, 4.7, 43], "900 K": [0.045, 0.45, 4.4, 39]}}, "fermi_level_above_the_conduction_band_bottom_eV": {"300 K": [-0.1, -0.04, 0.04, 0.28], "600 K": [-0.25, -0.13, 0.0, 0.26], "900 K": [-0.42, -0.25, -0.06, 0.23]}, "conductivity_mass_in_electron_masses": {"300 K": [0.97, 0.97, 1.0, 1.3], "600 K": [1.1, 1.1, 1.1, 1.4], "900 K": [1.2, 1.2, 1.2, 1.5]}, "seebeck_mass_in_electron_masses": {"300 K": [1.5, 1.5, 1.4, 1.0], "600 K": [1.3, 1.3, 1.2, 1.0], "900 K": [1.2, 1.2, 1.1, 1.0]}, "highest_power_factor_over_relaxation_time_1e10_W_per_m_K2_s": {"300 K": 7.0, "600 K": 13, "900 K": 19}, "doping_at_that_power_factor_per_cm3": {"300 K": 9e+19, "600 K": 2e+20, "900 K": 3e+20}, "seebeck_coefficient_at_that_power_factor_microvolt_per_K": {"300 K": -164, "600 K": -172, "900 K": -171}, "gap_of_these_bands_eV": 2.79}, "structure": {"cell": {"a": 10.502, "c": 5.877}, "sites": [["Ag", "2a", 0, 0, 0], ["La", "6c", 0.1238, 0.359, 0.0424], ["Ge", "2b", "1/3", "2/3", 0.6284], ["S", "2b", "1/3", "2/3", 0.2566], ["S", "6c", 0.0908, 0.2646, 0.5275], ["S", "6c", 0.1114, 0.5892, 0.7787]], "relaxed_in": "r²SCAN", "starting_structure": "a calculated one from the Materials Project"}, "ground_state": {"method": "r²SCAN", "program": "dft", "energy_above_hull_meV_per_atom": 0, "magnetic_order": "none"}, "notes_on_the_results": {"notes": ["The bands are r²SCAN's, corrected by a fit to HSE06's own levels at 34 k-points. Near the edges the fit misses a point that is left out of it by about 5 meV, on average.", "The bands have a gap of 2.79 eV, against a gap of 2.27 eV in r²SCAN with spin–orbit coupling. HSE06 places f bands only roughly, so these results would be unreliable if the narrow f bands of La lay near a band edge, which this calculation doesn't tell.", "Within 0.3 eV of their bottom, the conduction bands have minima at K (2 valleys). Valleys with a barrier of under 15 meV between them count as one. Where two bands cross, the interpolation can make the crossing look like a valley.", "The sums count the calculated bands' states within 1.2 eV of the band edges, with BoltzTraP2's limit on the Fermi function's argument (fd._FD_XMAX) set to 60. For the second set, our script finds the mean squared velocity at each energy in bins of 0.005 meV, on up to eight randomly shifted k-meshes.", "BoltzTraP2 interpolated the bands from 199 k-points that symmetry leaves distinct, and misses further points near the edges by about 3 meV. The crystal's lattice planes lie up to 9.1 Å apart, so each k-point near a band edge was put on a line of 16 across the zone, at right angles to those planes. As a check, the sums were repeated with lines of half as many, with other random shifts. That changes the given tables of Seebeck coefficients and conductivities by 5% or less, with a coefficient's size taken as at least 86 μV/K and at most 500. Any that it changes by over 5%, or doesn't give, is null, as is an axis's coefficient wherever its conductivity is. So is any mass or power factor that rests on one, or itself changes by over 10%, or whose best doping isn't settled."]}, "run_times": {"this_property": ["r²SCAN+SOC single point with band energies, 6 runs (24 atoms, 36 k-points): from 48 s (bands at 4 k-points) to 2.3 min (bands at 34 k-points) on 16 vCPUs (Intel Xeon), summing to 8.9 min.", "Gaussian-process model of a hybrid's correction to the bands, 3 runs: 1 to 2 s each on 4 vCPUs (AMD EPYC), summing to 5 s.", "HSE06+SOC single point with band energies, 5 runs (24 atoms, 12 k-points, bands at 6 k-points, light settings): 10 to 17 min each on 32 vCPUs (Intel Xeon), summing to 66 min.", "r²SCAN+SOC single point with band energies, 3 runs (24 atoms, 36 k-points): from 2.9 min (bands at 47 k-points) to 14 min (bands at 48 k-points) on 16 vCPUs (Intel Xeon), summing to 20 min.", "BoltzTraP2, band interpolation and Boltzmann transport, 2 runs (24 atoms): 25 s (36 bands, 199 irreducible k-points) and 31 s (34 bands, 91 irreducible k-points) on 4 vCPUs (AMD EPYC).", "BoltzTraP2, band interpolation and search for valleys (24 atoms, 36 bands, 62 irreducible k-points): 3 s on 4 vCPUs (AMD EPYC).", "Together these used 43 vCPU-hours."]}}